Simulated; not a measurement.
{"step": "Ru(CH2C(CH)CH2)* → Ru* + CH2C(CH)CH2*", "face": "Ru(10-15)", "about": "Part of a network of reactions for the thermal atomic layer deposition of Ru on itself. The slab was cut from the crystal at rev-vdW-DF2's lattice (a = 2.711, c = 4.276 Å), and is 7.2 Å thick, with its lowest 50% of atoms held. It has narrow (0001) terraces, between steps of both close-packed sorts. In rev-vdW-DF2's tests of this slab with Cl, CO and an adatom, a finer k-mesh than the energies' moved an energy of adsorption by up to 0.01 eV (0.6%), a wider cell (where the site was the same) by 0.01 eV (0.6%), and more held layers by 0.13 eV (7.0%), where the percentages are of those energies' mean size.", "method": "Plane-wave PAW DFT in our DFT code. rev-vdW-DF2 made the structures and vibrations, from starts that learned potentials proposed, and r²SCAN+rVV10, optB88-vdW and RPBE are single points on those structures. optB88-vdW is close kin to rev-vdW-DF2, so their agreement shows little, and RPBE has no dispersion, so it binds large fragments too weakly. A star marks what is adsorbed. Each fragment is alone in its cell on a clean face, where a film that grows is crowded and rough. Energies are electronic, with no zero-point energy unless they say so. The slab is Ru80, with its lowest 40 atoms held, in a cell of 1.35 nm² by 25 Å, with a dipole correction. Its k-mesh is 2×2 shifted for structures and 3×3 for energies, which are extrapolated from a Gaussian smearing of 0.2 eV. Each energy had a search for lower electronic states. rev-vdW-DF2's also tested for a magnet, and the other methods have spin only where it found one. Wavenumbers are with the slab held still, so by the reduced mass the stretch of a bond to one of its atoms is too low, by up to about half where that atom is much the lighter. Reactants and products are each at their lowest found, and apart, from runs that aren't among those timed here. Atoms count as bonded within 1.22 times the sum of their covalent radii plus 0.1 Å, and hollows of different stacking aren't told apart.", "search": "The learned potential PET-MAD began 32 scans, and refined the lowest, which it also tried at 24 other places. Another learned potential climbed from 32 copies of the lowest tops. DFT tried 3 of the lowest paths, and a lower one may exist. Moves between sites and conformers are taken to be faster than the step. One calculator jumped between all these structures, which is the likely cause of any warning on its trajectory's energy.", "known_errors": ["Against 15 barriers of small molecules on Ru, Rh, Ir and NiAl, derived from measurements (three are those of functionals that match molecular beams, one of them RPBE), the mean absolute error was 0.41 eV (46% of the mean size) in rev-vdW-DF2, 0.50 (55%) in r²SCAN+rVV10, 0.35 (39%) in optB88-vdW and 0.16 (18%) in RPBE. On average rev-vdW-DF2 put the 7 from the gas 0.56 eV (77%) too low, the 5 splittings on the surface 0.29 eV (31%) too low and the 3 recombinations 0.28 eV (22%) too high. In rev-vdW-DF2, 29 differences between them of over 0.2 eV (0.87 on average) were 58% off, and 86% had the right sign. So rev-vdW-DF2 missed our pass mark (0.2 eV and 25%, with differences under 50% off and 85% right in sign). RPBE met it. Trends between faces are barely tested. No measured case had a halogen, a precursor or a large ligand, or was on Mo or a silicide.", "In all 26 whole reactions that were checked against tabulated enthalpies (of metal halides, carbonyls and RuO₄), all four methods put the way from the gaseous precursor to the film too far uphill, by a mean 1.6 to 1.9 eV a molecule (47% to 57% of the mean size). Their spread doesn't show this error, and how it's shared among the steps is unknown.", "A random 162 steps were searched again on PET-MAD alone, about three times as hard and from another seed. In rev-vdW-DF2 its top was over 0.1 eV lower (about 14% of a typical barrier) in 24, and that much higher in 11. Only 10 of the lower ones were converged saddles that lead to the products, and those were at most 0.5 eV lower.", "As a test of the program alone, VASP made r²SCAN+rVV10 single points on the same structures for 1099 steps of smaller fragments without spin. Its barriers differed from our DFT code's by a mean 0.004 eV (0.6% of their mean size), and by at most 0.03."], "outcome": "The top is a saddle that was converged on DFT's forces, with a negative curvature along its mode. DFT relaxations from its two sides gave the structures before and after it. Those could stop at 0.05 eV/Å, so either may be a shelf and no true minimum.", "top_above_the_reactants_eV": {"rev-vdW-DF2": 0.55, "r²SCAN+rVV10": 0.6, "optB88-vdW": 0.61, "RPBE": 0.6, "range": "0.06 eV, 10% of their mean size (0.06 eV without RPBE)"}, "reaction_energy_eV": {"rev-vdW-DF2": -0.19, "r²SCAN+rVV10": -0.2, "optB88-vdW": -0.07, "RPBE": -0.14, "range": "0.13 eV, 87% of their mean size (0.13 eV without RPBE)", "signs": "agree"}, "rates": {"about": "By transition-state theory, at kT/h over the highest in free energy of the top and the two sides, with no tunnelling, diffusion or count of equivalent paths. Where two fragments meet, a constant is per site, and is to be multiplied by both coverages. The adsorbate's atoms vibrate harmonically on a rigid slab, with imaginary modes and those under 50 cm⁻¹ raised to that, which understates the entropy of what is loosely bound.", "°C": [200, 300, 400], "forward": {"rev-vdW-DF2_zero_point_change_to_the_top_eV": -0.06, "rev-vdW-DF2_prefactor_over_the_top_at_300_°C_per_s": "8.2e+12", "log10_rate_constant_per_s": {"rev-vdW-DF2": [7.7, 8.6, 9.3], "r²SCAN+rVV10": [7.2, 8.2, 8.9], "optB88-vdW": [7.0, 8.1, 8.8], "RPBE": [7.1, 8.2, 8.9], "range": [0.7, 0.5, 0.5], "range_without_RPBE": [0.7, 0.5, 0.5]}}, "backward": {"rev-vdW-DF2_zero_point_change_to_the_top_eV": 0.02, "rev-vdW-DF2_prefactor_over_the_top_at_300_°C_per_s": "7.6e+12", "log10_rate_constant_per_s": {"rev-vdW-DF2": [4.8, 6.2, 7.2], "r²SCAN+rVV10": [4.1, 5.7, 6.8], "optB88-vdW": [5.3, 6.7, 7.6], "RPBE": [4.8, 6.2, 7.2], "range": [1.2, 1.0, 0.8], "range_without_RPBE": [1.2, 1.0, 0.8]}}}, "in_rev-vdW-DF2": {"apart": {"Ru(CH2C(CH)CH2)*": "Ru to 5 Ru; C to 1 Ru (×3)", "Ru*": "Ru to 5 Ru", "CH2C(CH)CH2*": "C to 3 Ru; H to 1 Ru; C to 2 Ru; C to 1 Ru (×2)"}, "along_the_path": {"before": {"eV_against_the_top_on_the_structures_mesh": -0.55, "parting_Ru1–C2_Å": 2.04, "bonded": "Ru to 5 Ru; C to 1 Ru (×3)"}, "top": {"eV_against_the_top_on_the_structures_mesh": 0.0, "parting_Ru1–C2_Å": 2.65, "bonded": "Ru to 5 Ru; C to 2 Ru (×3); C to 1 Ru"}, "after": {"eV_against_the_top_on_the_structures_mesh": -0.05, "parting_Ru1–C2_Å": 3.13, "bonded": "Ru to 5 Ru; C to 2 Ru (×2); C to 1 Ru (×2)"}}, "at_the_top": {"bonds_to_the_slab_Å": {"Ru1–Ru(s)": [2.49, 2.5, 2.59, 2.61, 2.61], "C2–Ru(s)": [2.06, 2.39], "C4–Ru(s)": [2.38, 2.48], "C5–Ru(s)": [2.19, 2.51], "C8–Ru(s)": [2.17]}, "own_bonds_Å": {"C2–C4": 1.48, "C4–C5": 1.46, "C4–C8": 1.44}, "bader_charge_e": -0.66, "bader_charges_e": {"Ru1": 0.04, "C2": -0.39, "C4": -0.06, "C5": -0.24, "C8": -0.16}, "work_function_eV": {"clean": 4.87, "with_it": 4.48}, "d_band_centre_of_the_bonded_atoms_when_clean_eV": -1.44, "largest_move_of_a_slab_atom_Å": 0.1, "wavenumbers_cm-1": "147i 93 127 143 177 195 295 362 381 444 501 581 596 661 702 825 862 920 952 959 1067 1222 1272 1366 1403 2749 2947 2952 3010 3040", "structure_Å": "Ru1 0.00 0.00 0.58; C2 -2.43 -0.79 1.29; H3 -2.84 -0.14 2.09; C4 -2.41 -2.24 1.56; C5 -3.68 -2.89 1.89; H6 -3.62 -3.98 2.15; H7 -4.39 -2.37 2.55; C8 -1.25 -3.04 1.30; H9 -0.28 -2.53 1.35; H10 -1.23 -4.05 1.73; Ru(s) 0.09 -1.40 -1.49; Ru(s) -0.21 1.40 -1.47; Ru(s) -2.27 -0.21 -0.68; Ru(s) 2.24 -1.09 -0.12; Ru(s) 1.98 1.55 -0.12; Ru(s) -4.22 -1.80 0.07; Ru(s) -1.96 -3.00 -0.75; Ru(s) -4.01 -4.53 0.03"}}, "run_times": ["a search for a fragment's poses with the learned potential PET-MAD (90 atoms): 734 s on 16 vCPUs (AMD EPYC).", "a search for a step's saddles with the learned potential PET-MAD (90 atoms): 1,310 s on 16 vCPUs (AMD EPYC).", "rev-vdW-DF2 search for a saddle and its ends in our DFT code, with the learned potential PET-MAD choosing the steps, 2 runs (90 atoms): 910 to 1,863 s each on 16 vCPUs (AMD EPYC).", "rev-vdW-DF2 relaxation of a slab in our DFT code (80 atoms): 45 s on 16 vCPUs (AMD EPYC).", "rev-vdW-DF2 single point on a slab in our DFT code, with a search for lower electronic states, 3 runs (80 to 90 atoms): 31 to 459 s each on 16 vCPUs (AMD EPYC).", "r²SCAN+rVV10 single point on a slab in our DFT code, with a search for lower electronic states, 2 runs (80 to 90 atoms): 170 to 230 s each on 16 vCPUs (AMD EPYC).", "optB88-vdW single point on a slab in our DFT code, with a search for lower electronic states, 2 runs (80 to 90 atoms): 45 to 119 s each on 16 vCPUs (AMD EPYC, Intel Xeon).", "RPBE single point on a slab in our DFT code, with a search for lower electronic states, 2 runs (80 to 90 atoms): 39 to 53 s each on 16 vCPUs (AMD EPYC).", "searches for saddles and their ends with a learned potential, and not DFT (90 atoms): 42 s on one shared H100.", "rev-vdW-DF2 force constants of an adsorbate by finite differences in our DFT code, 2 runs (90 atoms): 619 to 1,078 s each on 16 vCPUs (AMD EPYC, Intel Xeon)."]}